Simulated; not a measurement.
{"formula": "Ca3B2N4", "space_group": "Pnnm", "property": "point defect", "of": {"defect": "Si on B's site", "site": ["B", "8h", 0.238, 0.0043, 0.2553]}, "method": {"name": "r²SCAN supercell at one k-point, searched from several starting structures in PBEsol, corrected for its size, and set against HSE06's band edges", "program": "VASP 6.6.1, with our DFT code for the band edges and the permittivity, and pydefect 0.10.1 for the correction"}, "notes": ["The remaining notes are on the crystal's structure and ground state.", "The gap in r²SCAN is typically 20 to 30% too narrow, by our tests."], "caution": "Some of these results are doubtful; see the notes after them.", "values": {"host_band_gap_eV": 3.57, "stable_charges": [1, -1], "further_charges_may_be_stable": true, "transition_levels": [{"charges": "+1/-1", "above_valence_band_eV": 2.34, "below_conduction_band_eV": 1.23}], "formation_energy_with_fermi_level_at_valence_band_top_eV": {"+1": 0.17, "-1": 4.85}, "formation_energy_with_fermi_level_in_mid_gap_eV": 1.95, "growth_for_these_energies": {"favours_the_defect": "most", "chemical_potentials_from_elements_at_0_K_eV": {"Si": -0.77, "B": -0.85}, "in_equilibrium_with": ["solid CaSi from the Materials Project", "solid CaSiN₂ from our own calculations", "solid Ca₅Si₂N₆ from the Materials Project"]}}, "structure": {"cell": {"a": 7.354, "b": 10.429, "c": 10.191}, "sites": [["Ca", "2a", 0, 0, 0], ["Ca", "2b", 0, 0, 0.5], ["Ca", "2c", 0, 0.5, 0], ["Ca", "4g", 0.2471, 0.2416, 0], ["Ca", "8h", 0.0096, 0.7394, 0.2536], ["B", "4g", 0.259, 0.7399, 0], ["B", "8h", 0.238, 0.0043, 0.2553], ["N", "4g", 0.0773, 0.7457, 0], ["N", "4g", 0.4392, 0.728, 0], ["N", "8h", 0.2067, 0.1031, 0.1762], ["N", "8h", 0.2337, 0.4082, 0.1602]], "relaxed_in": "r²SCAN", "starting_structure": "a calculated one from the Alexandria database"}, "ground_state": {"method": "r²SCAN", "program": "our DFT code", "energy_above_hull_meV_per_atom": 0, "magnetic_order": "none"}, "notes_on_the_results": {"notes": ["Charges from +1 to −1 were calculated, in a supercell of 108 atoms whose images lie 12.6 Å apart. There, at one mean-value k-point, away from Γ, VASP relaxed 13 defect structures with PBEsol, and then, with r²SCAN, the best at each charge that the defect held. A relaxation stops, often at its first step in the second functional, once it is predicted to gain under 4 meV more in the first or 8 meV in the second, and that gain is counted. One that runs out of steps may have up to 50 meV left. The size correction (after Kumagai and Oba) uses a static permittivity of 13.5 to 14.4 by axis. Of two sites it is on the one that is lowest at a charge of +1, by 1.49 eV in PBEsol. Its other charges were started only there, and on another site its levels may differ.", "Aligned by the mean electrostatic potential, HSE06's valence-band top lies 0.49 eV below r²SCAN's, and its conduction-band bottom 0.17 eV above r²SCAN's, whose gap is 2.90 eV with the supercell's settings. Unless it is said below, a deep level stays put while those edges move, so its depth changes by that edge's shift.", "The level (+1/−1) is where those two charges cross, but the charge 0 may be stable between them, since the search for a trapped electron found only one that has at most a quarter of its orbital on any one atom, and whose depth this method can't give. Such a carrier can still be a small polaron that one atom shares with its neighbours. By r²SCAN or r²SCAN+rVV10, with the self-interaction taken out, most that we examined had over two thirds of their orbital on seven atoms. The charge of −1 may not be stable at all, since the state at a charge of 0 may lie lower.", "At a charge of +1, it has 3 N at 1.62 to 1.82 Å, where B had 2 N at 1.33 Å, and lies 0.7 Å off the site, and one N atom has moved 1.1 Å towards the defect's site. At a charge of −1, it has 2 N at 1.65 Å, where B had 2 N at 1.33 Å, and lies 0.5 Å off the site.", "These further numbers aren't settled. A state at a charge of 0 isn't counted, since a carrier might trap itself more deeply. If it is counted, then by r²SCAN's own states, at +1, 0 and −1, the metastable (+1/0) lies 0.75 eV below the conduction-band bottom. At a charge of 0 the search for a trapped electron found one that is bound by 1.17 eV, but only 16% of it lies on its leading atom. The distortion that traps the electron costs 1.39 eV, so that its light would peak at 1.01 eV.", "N₂ is taken as no richer than at 1000 K and 1 bar, and all else is at 0 K. The supercell's shape and volume were held, and the strain around this Si reaches its images, so the formation energies may be too high or too low.", "Only the nearest neighbours are listed, so longer bonds may be left out. HSE06 often makes so wide a gap too narrow, by a few tenths of an eV or, in the widest, by over 2 eV, so levels may lie further from one edge or both than is given, and one just inside the true gap may be missed. The edges' error also passes into the formation energies of charged states, and of those with a shallow or localised carrier.", "Another form of this crystal is 3 meV per atom lower, so this one may be unstable to a distortion that this supercell can't hold."], "on_the_method": {"known_error": "Twenty donors' levels were 0.15 eV from measured ones on average, but the seven deeper than 0.1 eV were 0.4 off and the worst 1.4; formation energies were 0.5 eV off for Schottky and Frenkel pairs, nearly all in halides, and a like calculation of neutral oxygen vacancies was 0.8 eV off."}}, "run_times": {"this_property": ["Our DFT code, r²SCAN single point (54 atoms, 3×3×3 k-mesh): 15 s on 16 vCPUs (AMD EPYC).", "Our DFT code, HSE06 single point (54 atoms, 3×3×3 k-mesh): 4.8 min on 32 vCPUs (AMD EPYC).", "Our DFT code, r²SCAN single point with band energies (54 atoms, 36 k-points, bands at 4 k-points): 28 s on 16 vCPUs (AMD EPYC).", "Our DFT code, r²SCAN DFPT Γ-point phonons, permittivity and Born charges with their ground state (54 atoms, 24 k-points, further k-points of its own for the field's response): 4.8 min on 16 vCPUs (AMD EPYC).", "pydefect, finite-size charge corrections, 20 runs: 2 to 3 s each on 4 vCPUs, summing to 47 s.", "Its runs, timed or not, include those on the perfect crystal, and any on an element, but not those behind its hull of competing phases."]}}